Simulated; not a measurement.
{"material": "amorphous Zn₆₉W₁₉Ge₁₂ oxide", "nominal_atomic_percent": {"Ge": 4.8, "O": 60.0, "W": 7.6, "Zn": 27.6}, "how_its_cells_were_made": "The learned potential PET-MAD-S 1.6 cooled 6 melts of about 101 atoms (starting temperature 2200 to 4000 K) at 48 to 88 K/ps, with its pressure corrected to DFT's, to 45% of their starting temperature, and then to 300 K in a few ps. VASP, in r²SCAN+rVV10 without spin, then relaxed each glass's atoms and volume at 0 K. Springs kept the hot anions from pairing. So fast a quench leaves more disorder than a real glass has, and the composition may really crystallise or unmix.", "cell": "Number 2 of 6. One cell's values scatter about the glass's.", "atoms_in_the_cell": {"Ge": 5, "O": 59, "W": 7, "Zn": 28}, "structure": {"method": "A learned potential's quench, last relaxed in r²SCAN+rVV10 by our DFT code.", "cubic_cell_side_angstrom": 10.825, "positions_angstrom": {"Ge": [[0.21, 9.41, 0.73], [3.34, 0.76, 5.82], [3.43, 1.94, 3.06], [5.84, 7.13, 3.95], [4.92, 8.36, 1.26]], "O": [[8.16, 7.2, 7.97], [5.4, 3.29, 8.79], [8.37, 2.14, 3.88], [6.03, 6.49, 9.13], [4.2, 0.96, 4.3], [7.95, 3.35, 9.18], [0.5, 8.22, 10.32], [6.04, 7.41, 5.68], [4.41, 10.51, 6.67], [3.8, 7.12, 0.76], [7.77, 9.33, 9.47], [5.98, 2.2, 6.25], [1.85, 1.3, 2.76], [1.04, 5.61, 0.48], [7.08, 10.25, 3.0], [3.08, 7.64, 6.63], [7.77, 10.16, 6.11], [1.03, 7.96, 4.7], [10.41, 3.58, 10.24], [9.26, 4.45, 4.27], [9.26, 1.04, 9.43], [1.77, 5.15, 5.78], [0.62, 6.83, 7.7], [3.04, 6.61, 8.99], [10.23, 9.71, 7.33], [0.26, 3.67, 2.51], [8.79, 6.71, 10.55], [2.1, 4.35, 8.3], [0.39, 1.91, 8.05], [3.93, 4.48, 0.37], [10.11, 10.34, 4.18], [0.37, 2.6, 5.15], [7.45, 7.22, 3.26], [3.02, 2.33, 6.54], [9.31, 7.27, 5.64], [4.88, 8.3, 3.03], [2.17, 2.35, 10.67], [10.0, 4.18, 7.48], [4.27, 0.98, 9.73], [7.06, 4.65, 6.87], [3.2, 3.62, 3.59], [5.14, 9.16, 9.05], [8.48, 2.09, 7.1], [2.04, 10.02, 8.5], [4.66, 1.9, 1.83], [4.68, 10.0, 0.78], [6.83, 0.48, 0.27], [2.25, 6.02, 3.1], [1.38, 8.77, 1.96], [6.6, 0.71, 8.39], [9.63, 1.78, 1.59], [0.75, 0.13, 0.24], [4.17, 5.18, 6.81], [9.35, 9.54, 1.16], [10.28, 6.75, 2.67], [1.79, 10.81, 5.62], [5.06, 5.59, 3.65], [8.5, 4.39, 1.58], [6.54, 7.91, 0.62]], "W": [[9.29, 3.27, 2.7], [7.51, 7.54, 9.67], [6.8, 3.05, 7.61], [1.07, 7.35, 3.08], [5.7, 10.73, 9.75], [2.29, 6.17, 7.28], [9.7, 2.77, 8.84]], "Zn": [[9.63, 6.04, 7.15], [8.89, 6.27, 4.06], [1.74, 4.19, 10.25], [1.29, 4.04, 4.11], [7.73, 8.25, 6.22], [0.81, 1.9, 1.2], [3.81, 5.25, 2.11], [0.49, 8.67, 8.5], [4.05, 4.64, 5.01], [2.03, 7.07, 10.64], [8.34, 0.17, 4.18], [4.53, 5.87, 10.09], [9.34, 3.05, 5.64], [3.79, 3.47, 7.85], [9.99, 5.38, 0.56], [5.8, 0.37, 2.08], [6.16, 0.26, 6.3], [10.32, 8.99, 5.49], [8.59, 10.7, 7.91], [3.61, 9.12, 7.78], [1.18, 3.27, 6.83], [0.63, 0.84, 4.25], [8.77, 0.49, 0.43], [7.86, 8.74, 2.09], [4.15, 2.61, 0.07], [0.81, 0.23, 7.26], [2.16, 0.61, 9.78], [5.8, 6.17, 7.17]]}}, "density": {"method": "The volume that VASP's r²SCAN+rVV10 gave after the learned potential's quench.", "known_error": "It was 4% from the measured density (root mean square) in 45 oxide glasses and dense films.", "g_per_cm3": 5.79}, "thermal_conductivity": {"method": "Calculated by the harmonic theory of Allen and Feldman, in r²SCAN+rVV10 without spin, by our plane-wave PAW DFT code. That relaxed the cell's atoms again at its volume, to 0.003 eV/Å, and found its force constants by perturbation theory, at 500 eV and Γ. They were interpolated to 4×4×4 wavevectors, with the long-ranged forces of the Born charges. A mode's diffusivity sums its couplings to the others by the heat flux, and we gave that sum's delta function a Gaussian's standard deviation of 0.96 meV, which is four spacings of the lower half of the modes. The modes have Bose–Einstein statistics, and the structure is frozen at every temperature. Anharmonicity, the long free paths of sound waves, any electrons' heat and a film's interfaces are left out.", "known_error": "It usually reads low, and it failed its check on films. For about 55 bulk oxide glasses at room temperature, it gave a median 0.8 of the measured value, and 0.65 to 1.1 for eight in ten. About a quarter of those were measured as diffusivities, which we multiplied by our own heat capacities. For 19 oxide and nitride films the median was 0.8 too, but that range was 0.5 to 1.6, and it predicted the changes between one laboratory's films no better than assuming none. In–Zn and In–Ga–Zn oxides read 0.45 to 0.75, and no oxide of Hf or Zr could be checked. Other temperatures are nearly unchecked, and the cold values can be much lower still, as Si₃N₄'s was at 100 K.", "at_300_k_w_per_m_k": 0.595, "along_x_y_and_z_at_300_k_w_per_m_k": [0.6, 0.585, 0.6], "by_temperature_w_per_m_k": {"100 K": 0.368, "150 K": 0.462, "200 K": 0.523, "250 K": 0.565, "300 K": 0.595, "400 K": 0.633, "500 K": 0.655, "600 K": 0.669}}, "dielectric_response": {"method": "Perturbation theory in r²SCAN+rVV10 by our DFT code, on a shifted 2×2×2 mesh, with the ions' part from the harmonic modes at Γ. One soft mode can dominate that part in a cell.", "known_error": "These weren't themselves checked against measurements. In 356 oxide cells both constants were a median 2% above those of a method in VASP, whose static constant erred by about 25% against measured oxides. That one was 1.6 to 1.8 times too high for five of nine films with much La or Zr, and only 0.4 to 0.6 of the four highest measured constants, those of Nb₂O₅, SrTa₂O₆, LaLuO₃ and a bismuth borate.", "electronic_dielectric_constant": 3.83, "static_dielectric_constant": 13.8, "mean_born_charges_e": {"Ge": 3.37, "O": -1.97, "W": 5.41, "Zn": 2.2}}, "run_times": ["r²SCAN+rVV10 relaxation, perturbation theory with a field and Allen–Feldman sums in our DFT code (99 atoms): 586 s on 16 vCPUs (AMD EPYC)."]}